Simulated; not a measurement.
{"formula": "RbNa2LiI4", "space_group": "Cmcm", "property": "relaxed structure and formation energy", "method": {"name": "r²SCAN+rVV10", "program": "our DFT code"}, "notes": ["A learned potential took the relaxation's first steps, and DFT finished it. No distortion of lower symmetry was looked for, except any that an order of spins or orbitals brings, so the crystal may be unstable against one.", "The values with spin–orbit coupling rest on a further run, with no atom moved. All the others leave it out. In our tests on six compounds, our DFT code and VASP differed by 0.01 eV per atom on average in the coupling's effect on the formation energy.", "The hull is built from a list of measured and predicted phases of these elements, in the same method. Most of those were relaxed by a learned potential and then loosely by DFT, which in a few left the potential's cell as it was.", "A label such as I1 counts that element's sites, in the structure's order.", "The formation energy is relative to bcc Rb, bcc Na, bcc Li and solid I₂.", "Our list of phases has no other structure of this formula, so none was compared.", "The gap of a halide in r²SCAN+rVV10 is typically 25 to 35% too narrow, by our tests.", "With spin–orbit coupling a gap in r²SCAN+rVV10 is usually too narrow, so it needn't be nearer the real one than the gap without."], "values": {"formation_energy_eV_per_atom": -1.497, "energy_above_hull_meV_per_atom": 13, "cohesive_energy_eV_per_atom": 2.81, "band_gap_eV": 4.43, "gap_is_direct": true, "least_direct_gap_eV": 4.43, "density_g_per_cm3": 3.75, "volume_Å3_per_atom": 35.74, "magnetic_order": "none", "formation_energy_with_spin_orbit_eV_per_atom": -1.482, "band_gap_with_spin_orbit_eV": 4.14, "least_direct_gap_with_spin_orbit_eV": 4.14, "dimensions_of_bonding": 3, "is_polar": false, "nearest_neighbours_Å": {"Li–I": 2.69, "Na–I": 3.15, "Rb–I": 3.63}, "neighbours": {"Rb": "8 I (2 at 3.63, 4 at 3.68 and 2 at 4.36 Å) and 3 Li (2 at 4.21 and 1 at 4.29 Å) [1 more I at 5.01 Å]", "Na": "6 I at 3.15 to 3.29 Å [NaI₆ octahedron, angles 85 to 97°]", "Li": "4 I (2 at 2.69 and 2 at 2.75 Å) [LiI₄ tetrahedron, angles 106 to 114°]", "I1": "4 Na at 3.17 Å and 2 Rb at 4.36 Å", "I2": "2 Li at 2.75 Å (114° apart), 2 Na at 3.29 Å and 2 Rb at 3.63 Å", "I3": "1 Li at 2.69 Å, 3 Na (1 at 3.15 and 2 at 3.28 Å) and 2 Rb at 3.68 Å"}, "shortest_distances_of_other_pairs_Å": {"Na–Li": 3.92}, "lowest_mixture_of_other_formulas": [{"formula": "NaI", "space_group": "Fm-3m", "share_of_atoms": 0.5, "formation_energy_eV_per_atom": -1.472, "structure_is_from": "the Materials Project"}, {"formula": "Rb2LiI3", "space_group": "Pnma", "share_of_atoms": 0.375, "formation_energy_eV_per_atom": -1.609, "structure_is_from": "Alexandria"}, {"formula": "LiI", "space_group": "Fm-3m", "share_of_atoms": 0.125, "formation_energy_eV_per_atom": -1.365, "structure_is_from": "the Materials Project"}], "energy_above_that_mixture_meV_per_atom": 13}, "structure": {"cell": {"a": 4.626, "b": 15.609, "c": 15.84}, "sites": [["Rb", "4c", 0, 0.1163, 0.25], ["Na", "8f", 0, 0.3718, 0.0525], ["Li", "4c", 0, 0.8417, 0.25], ["I", "4a", 0, 0, 0], ["I", "4c", 0, 0.4374, 0.25], ["I", "8f", 0, 0.2627, 0.6146]], "relaxed_in": "r²SCAN+rVV10", "before_relaxation": {"source": "a calculated one from the Alexandria database", "space_group": "Cmcm", "cell": {"a": 4.698, "b": 16.022, "c": 16.228}, "sites": [["Rb", "4c", 0, 0.1178, 0.25], ["Na", "8f", 0, 0.3721, 0.0501], ["Li", "4c", 0, 0.843, 0.25], ["I", "4a", 0, 0, 0], ["I", "4c", 0, 0.4371, 0.25], ["I", "8f", 0, 0.2595, 0.6157]]}}, "notes_on_the_results": {"notes": ["Through its 6 I, Na shares edges with 5 Na and 2 Li, and corners with 3 Na (Na–I–Na 144 to 180°) and 1 Li. Through its 4 I, Li shares edges with 4 Na, and corners with 2 Na and 2 Li (Li–I–Li 114°). That count leaves out Rb.", "No moments survive from a start with parallel spins.", "The band gap is direct, at Γ."], "on_the_method": {"known_error": "On compounds with a large volume per atom in our tests, it missed measured formation enthalpies by 0.06 eV per atom and volumes by 1.7% on average. Its competing phases and elements may have used any of our builds. Put on one zero, their energies agreed within 0.13 meV per atom in nine of ten, but about one magnetic run in fifty ended in another state."}}, "run_times": {"relaxation_and_ground_state": ["The learned potential PET-MAD, first guess at the structure, which DFT may not use (16 atoms): 14 s on 4 vCPUs (AMD EPYC).", "Our DFT code, r²SCAN+rVV10 single point, 2 runs (16 atoms): 14 s (12 k-points) and 35 s (20 k-points, spin-polarised) on 4 vCPUs (Intel Xeon).", "Our DFT code, r²SCAN+rVV10 relaxation, 2 runs (16 atoms): 13 s (80 k-points, 2 steps) and 31 s (20 k-points, 6 steps) on 16 vCPUs (Intel Xeon).", "Our DFT code, r²SCAN+rVV10 single point with band energies (16 atoms, 20 k-points, bands at 28 k-points): 11 s on 16 vCPUs (Intel Xeon).", "Our DFT code, r²SCAN+rVV10 single point with band energies (16 atoms, 20 k-points, bands at 4 k-points): 26 s on 4 vCPUs (Intel Xeon).", "Our DFT code, r²SCAN+rVV10+SOC single point with band energies, 2 runs (16 atoms, 12 k-points): 34 s (bands at 9 k-points) and 38 s (with a search for the band edges over many further k-points) on 16 vCPUs (Intel Xeon).", "Together these used 40 vCPU-minutes."]}}